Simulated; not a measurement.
{"formula": "MgMn4O8", "space_group": "Imm2", "property": "band gap", "method": {"name": "HSE06, without phonons or spin–orbit coupling", "program": "dft", "known_error": "In our tests on 44 magnetic insulators of 3d metals, HSE06 missed the measured gap, mostly an edge of absorption, by 0.7 eV on average, and was usually too wide."}, "notes": ["The least direct gap is taken within one spin.", "HSE06's band edges were sought on its k-mesh, at points where the ground state's bands lie at or near their edges, and where its own levels pointed to a narrower gap. So a place that symmetry doesn't fix is usually taken from those bands, and is only rough.", "Coordinates of k are in the reciprocal axes of the conventional cell.", "The remaining notes are on the crystal's structure and ground state.", "r²SCAN+U can choose the wrong magnetic order, or give one to a crystal that really has none."], "caution": "The crystal's structure or ground state is in some doubt; see the notes after the results.", "structure": {"cell": {"a": 5.712, "b": 5.751, "c": 8.731}, "sites": [["Mg", "2a", 0, 0, 0], ["Mn", "4c", 0.2438, 0, 0.3648], ["Mn", "4d", 0, 0.2451, 0.6133], ["O", "4c", 0.223, 0, 0.5814], ["O", "4c", 0.2744, 0, 0.138], ["O", "4d", 0, 0.2148, 0.3618], ["O", "4d", 0, 0.2763, 0.8646]], "relaxed_in": "r²SCAN+U (U = 1.7 eV on Mn)", "starting_structure": "a calculated one from the Alexandria database"}, "values": {"band_gap_eV": 2.12, "gap_type": "indirect", "valence_top_at": "near k = (0, 0.25, 0.19)", "conduction_bottom_at": "zone-boundary point k = (0, 0, 1)", "least_direct_gap_eV": 2.42, "least_direct_gap_at": "zone-boundary point k = (0, 0.5, 0.5)", "sizes_of_the_largest_moments_within_atomic_spheres_μB": {"Mn": 3.33}}, "ground_state": {"method": "r²SCAN+U", "program": "dft", "energy_above_hull_meV_per_atom": 60, "band_gap_eV": 0.82, "magnetic_order": "ferrimagnetic"}, "notes_on_the_results": {"notes": ["Both edges belong to the majority spin.", "The remaining notes are on the crystal's structure and ground state.", "Another structure of this formula, one from the Materials Project in space group R-3m, lies 9 meV per atom below the crystal.", "In rougher runs, whose k-points may differ, another magnetic order lies only 2.3 meV per Mn above the one that is given, and has a gap in r²SCAN+U that is about 0.6 eV wider.", "In its magnetic order, a distortion strains the crystal by up to 0.4% and shifts atoms by up to 0.01 Å, which is averaged out in the structure that is given."]}, "run_times": {"this_property": ["HSE06 single point with band energies (13 atoms, 48 k-points, bands at 5 k-points, spin-polarised): 23 s on 16 vCPUs (AMD EPYC)."]}}